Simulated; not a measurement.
{"formula": "HfGa3", "space_group": "I4/mmm", "property": "vacancy", "of": {"defect": "Ga vacancy", "site": ["Ga", "2b", 0, 0, 0.5], "charge": 0}, "method": {"name": "r²SCAN supercell, relaxed in a fixed cell", "program": "dft", "known_error": "In 25 pure metals the vacancy's energy was 0.3 eV from the measured one on average and up to 1.1 eV off; no alloy or metallic compound was checked, and of magnetic compounds only two oxides, whose O vacancies were 0.3 and 0.9 eV too high."}, "notes": ["It is in a supercell of 48 atoms that repeats every 9.3 Å.", "Its cell was run without spin, so no moment was looked for.", "In the compound the chemical potential of Ga is at most its element's, and wherever it is lower, the vacancy costs less by as much.", "An element's sites are numbered in the order in which the structure lists them.", "The values leave out spin–orbit coupling."], "structure": {"cell": {"a": 3.858, "c": 9.023}, "sites": [["Hf", "2a", 0, 0, 0], ["Ga", "2b", 0, 0, 0.5], ["Ga", "4d", 0, 0.5, 0.25]], "relaxed_in": "r²SCAN", "starting_structure": "a measured one from the Crystallography Open Database"}, "values": {"formation_energy_with_its_atom_put_in_its_element_eV": 1.75, "the_same_with_no_atom_moved_eV": 1.88, "element_as": "α-Ga (space group Cmce)", "change_of_net_moment_muB": null}, "ground_state": {"method": "r²SCAN", "program": "dft", "energy_above_hull_meV_per_atom": 0, "magnetic_order": "none"}, "notes_on_the_results": {"notes": ["Of the sites that DFT relaxed, the cheapest is Ga1.", "Relaxing moves the nearest atoms: 4 Hf by under 0.01 Å; 8 Ga by 0.07 Å inwards.", "A learned potential (PET-OMat) gave DFT its first guesses, and found no other low minimum by pushing the atoms around this vacancy. Also relaxed: Ga2, 0.13 eV higher (its largest move is Ga's 0.34 Å)."]}, "run_times": {"this_property": ["The learned potential PET-OMat, relaxations of a supercell with a vacancy (47 atoms, 2 defect positions): 28 s on 16 vCPUs (AMD EPYC).", "r²SCAN relaxation in a fixed cell, 4 runs (24 k-points): from 27 s (47 atoms, 4 steps) to 52 s (47 atoms, 5 steps) on 16 vCPUs (AMD EPYC), summing to 2.6 min.", "r²SCAN single point, 5 runs: from 18 s (4 atoms, 2,016 k-points) to 2.4 min (47 atoms, 168 k-points) on 16 vCPUs (AMD EPYC), summing to 5.5 min.", "r²SCAN single point (4 atoms, 288 k-points): 6 s on 4 vCPUs (AMD EPYC).", "Together these used 2.3 vCPU-hours.", "Its runs, timed or not, include those on the perfect crystal, but not any shared ones behind its element's energy."]}}